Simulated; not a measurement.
{"formula": "In3GaAs4", "space_group": "P-43m", "property": "point defect", "of": {"defect": "As vacancy"}, "method": {"name": "DD-RSH-CAM supercell at one k-point, with the atoms held where r²SCAN+rVV10 left them after a search in PBEsol, and corrected for its size", "program": "VASP 6.6.1, with our DFT code for the band gap and the permittivities, and pydefect 0.10.1 for the correction", "known_error": "Seven anion vacancies' levels were 0.2 eV from measured ones on average."}, "notes": ["Those differ slightly, which adds to the error of any difference between the runs, and can by itself fail a check.", "Charges from +3 to −3 were calculated, in a supercell of 48 atoms whose images lie 10.3 Å apart. There, at one mean-value k-point, away from Γ, VASP relaxed 19 defect structures with PBEsol, and then, with r²SCAN+rVV10, the best at each charge that the defect held. A relaxation stops, often at its first step in the second functional, once it is predicted to gain under 4 meV more in the first or 8 meV in the second, and that gain is counted. One that runs out of steps may have up to 50 meV left. The size correction (after Kumagai and Oba) uses a static permittivity of 14.5, from our DFT code's perturbation theory with r²SCAN. That functional gives this crystal a direct gap of only 0.28 eV, so the permittivity is a rough one, from a coarse k-mesh that avoids the points of high symmetry.", "A shallow level's depth isn't the hybrid's own, since the model takes its mass and permittivity from the study in r²SCAN."], "caution": "Some of these results are doubtful; see the notes after them.", "structure": {"cell": {"a": 5.973}, "sites": [["In", "3c", 0, 0.5, 0.5], ["Ga", "1a", 0, 0, 0], ["As", "4e", 0.2395, 0.2395, 0.2395]], "relaxed_in": "r²SCAN+rVV10", "starting_structure": "an ordered model of a disordered alloy, made by putting other elements into a structure from the Materials Project or the Crystallography Open Database and relaxing it with the learned potential PET-OMat"}, "values": {"host_band_gap_eV": 0.66, "stable_charges": [1, 0], "transition_levels": [{"charges": "+1/0", "above_valence_band_eV": 0.66, "below_conduction_band_eV": 0.0, "kind": "shallow donor"}]}, "ground_state": {"method": "r²SCAN+rVV10", "program": "our DFT code", "energy_above_hull_meV_per_atom": 15, "magnetic_order": "none"}, "notes_on_the_results": {"notes": ["VASP then ran DD-RSH-CAM on five of the defect's structures and on the perfect cell, with the atoms held. Those are the states that were stable in r²SCAN or might become so, and the hybrid hasn't tested any other charge. The valence-band top is the perfect cell's highest level, moved by r²SCAN's step from its k-point to the true top, and the gap of 0.7 eV is DD-RSH-CAM's by our DFT code. DD-RSH-CAM's share of exact exchange falls from 100% at short range to 8% at long range, which is the inverse of the crystal's electronic permittivity, and is half way between at 0.4 Å.", "As the Fermi level rises through the gap, the defect's charge goes from +1 to 0. (+1/0) is shallow: no deeper state of its electron was found, and a hydrogen-like model with a calculated band mass of 0.052 free-electron masses binds it by under 0.01 eV. No negative state was found to be stable in the gap (though the crossing (+1/−1) lies only 0.12 eV inside the conduction band).", "Counting from the valence-band top, the study from r²SCAN+rVV10's energies, in HSE06's gap of 0.6 eV, has (+1/0) shallow, under 0.01 eV from the conduction-band bottom by a hydrogen-like model.", "At a charge of +1, its nearest Ga (at first 2.48 Å away) moves about 0.55 Å outwards, and its 3 nearest In (at first 2.62 Å away) move by up to 0.3 Å outwards and 0.5 Å inwards.", "With so narrow a gap in r²SCAN the bands are far from parabolic, so the band mass is rough, and so is a shallow level's depth.", "The remaining notes are on the crystal's structure and ground state.", "In r²SCAN+rVV10, a gap as narrow as this crystal's is often half the real one, or less."]}, "run_times": {"this_property": ["Our DFT code, r²SCAN DFPT permittivity and Born charges with their ground state (8 atoms, 256 k-points, 256-point k-mesh for the density and further k-points of its own for the field's response): 31 s on 16 vCPUs (AMD EPYC).", "Our DFT code, RPA@r²SCAN dielectric matrix at one q-point with its ground state (8 atoms, 4 k-points, 889 empty bands, 150 eV screening cutoff): 10 s on 16 vCPUs (AMD EPYC).", "Our DFT code, DD-RSH-CAM single point (8 atoms, 5×5×5 k-mesh): 32 s on 16 vCPUs (AMD EPYC).", "Our DFT code, DD-RSH-CAM's screened stand-in single point with band energies, 2 runs (8 atoms, 5×5×5 k-mesh): 38 s (bands at 1 k-point) and 62 s (bands at 3 k-points) on 16 vCPUs (AMD EPYC).", "Our DFT code, r²SCAN single point, 2 runs (8 atoms): 9 s (54 k-points) and 15 s (256 k-points) on 4 vCPUs (Intel Xeon).", "Our DFT code, r²SCAN single point with band energies, 4 runs (8 atoms): from 9 s (5×5×5 k-mesh, bands at 4 k-points) to 16 s (108 k-points, bands at 51 k-points) on 4 vCPUs, summing to 47 s.", "Our DFT code, HSE06 single point with band energies, 2 runs (8 atoms, 5×5×5 k-mesh): 37 s (bands at 1 k-point) and 44 s (bands at 3 k-points) on 16 vCPUs (AMD EPYC).", "Our DFT code, r²SCAN DFPT permittivity and Born charges with their ground state (8 atoms, 54 k-points): 3.3 min on 4 vCPUs (Intel Xeon).", "Our DFT code, r²SCAN DFPT Γ-point phonons with their ground state (8 atoms, 54 k-points): 17 min on 4 vCPUs (Intel Xeon).", "pydefect, finite-size charge corrections, 26 runs: 2 to 3 s each on 4 vCPUs, summing to 55 s.", "Its runs, timed or not, include those on the perfect crystal, and the semilocal search for the defect's structures."]}}